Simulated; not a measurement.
{"formula": "NaIn4I5", "space_group": "I4/m", "property": "orbital make-up of the electronic states", "method": {"name": "r²SCAN+rVV10, with Löwdin's projections of the states", "program": "our DFT code", "known_error": "In our tests on 61 crystals, our DFT code and VASP agreed within 0.05 eV on a centre and 1 point on a share nine times in ten, but another choice of orbitals often changes a share by 10 to 60% of itself, and typically moves a centre by 0.1 eV, or by 0.3 for an early metal's d and 0.7 for a metal's p."}, "notes": ["Our DFT code projects the states on free atoms' orbitals, made orthogonal by Löwdin's method, and our own script averages over energy, so counts and shares are approximate.", "A shell's centre is the mean energy of the middle 80% of its filled states, over all its element's atoms, and its marks are the means around their 10% and 90% points. Its count includes its share of the bonds, so a formally empty shell has one too.", "Energies are from the valence-band top, and states are counted down to −17 eV. A shell may have gaps between its marks, so its centre is a mean and needn't be a level. Weight in a distant band can pull a mark far out, and the centre too.", "The shares of the highest filled and the lowest empty state are means over any states that are degenerate with them. Those within 0.3 eV can differ, since a flatter band nearby can outweigh that state.", "The rest of the states lies in shells that aren't named, such as most elements' outer s, or in no orbital, as between the atoms. Most metals' empty p shells aren't projected on, so their neighbours' counts and shares take in part of that weight.", "These states are calculated without spin–orbit coupling, which would split I 5p and In 5p.", "The remaining notes are on the crystal's structure and ground state.", "The gap of a halide in r²SCAN+rVV10 is typically 25 to 35% too narrow, by our tests."], "values": {"filled_shells": {"In 5s": {"electrons_per_atom": 1.9, "centre_eV": -3.17, "lower_mark_eV": -5.1, "upper_mark_eV": -0.5}, "In 5p": {"electrons_per_atom": 1.0, "centre_eV": null, "lower_mark_eV": null, "upper_mark_eV": -1.4}, "I 5p": {"electrons_per_atom": 5.3, "centre_eV": -2.58, "lower_mark_eV": -4.3, "upper_mark_eV": -1.1}}, "shares_within_0.3_eV_of_the_valence_band_top_percent": {"I 5p": 49, "In 5s": 42, "In 5p": 6, "the rest": 2}, "shares_within_0.3_eV_of_the_conduction_band_bottom_percent": {"In 5p": 79, "I 5p": 5, "In 5s": 1, "the rest": 15}, "shares_of_the_highest_filled_state_percent": {"I 5p": 47, "In 5s": 45, "In 5p": 6, "the rest": 2}, "shares_of_the_lowest_empty_state_percent": {"In 5p": 81, "I 5p": 3, "the rest": 16}}, "structure": {"cell": {"a": 10.74, "c": 6.798}, "sites": [["Na", "2a", 0, 0, 0], ["In", "8h", 0.1961, 0.4045, 0], ["I", "2b", 0, 0, 0.5], ["I", "8h", 0.1045, 0.7242, 0]], "relaxed_in": "r²SCAN+rVV10", "starting_structure": "a calculated one from the Alexandria database"}, "ground_state": {"method": "r²SCAN+rVV10", "program": "our DFT code", "energy_above_hull_meV_per_atom": 55, "magnetic_order": "none"}, "notes_on_the_results": {"notes": ["Part of In 5p lies far down, among the s bands, which pull its lower mark down to −12.7 eV, and can pull its centre too, which comes out at −4.07 eV, so neither is given as a value."]}, "run_times": {"this_property": ["Our DFT code, r²SCAN+rVV10 single point with density of states (10 atoms, 5×5×5 k-mesh, 10×10×10 k-mesh for the density of states): 40 s on 16 vCPUs (Intel Xeon)."]}}